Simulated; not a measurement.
{"formula": "Hf2Ir", "space_group": "I4/mcm", "property": "electric field gradients and quadrupole couplings", "method": {"name": "r²SCAN", "program": "dft", "known_error": "These runs use's own PAW data, which differ from the ground state's."}, "notes": ["The gradients are for atoms at rest. Vzz is the tensor's principal value of largest size. A coupling is the size of eQVzz/h, for the isotope's tabulated quadrupole moment Q (Stone, IAEA, INDC(NDS)-0833, 2021).", "Spin–orbit coupling is left out, which can move the gradients at and beside Hf and Ir. In our tests it moved some heavy elements' by next to nothing, and Bi's in Bi₂Se₃ by over half."], "caution": "Some of these results are doubtful; see the notes after them.", "structure": {"cell": {"a": 6.439, "c": 5.74}, "sites": [["Hf", "8h", 0.1753, 0.6753, 0], ["Ir", "4a", 0, 0, 0.25]], "relaxed_in": "r²SCAN", "starting_structure": "a guess, made by putting other elements into a known structure and scaling its cell"}, "values": {"sites": {"Hf": {"Vzz_1e21_V_per_m2": 25.6, "asymmetry": 0.87, "isotope": "177Hf", "quadrupole_coupling_size_MHz": 2088, "highest_NQR_line_MHz": 411}, "Ir": {"Vzz_1e21_V_per_m2": -12.3, "asymmetry": 0.0, "Vzz_axis": "along c (towards a neighbouring Ir)", "isotope": "191Ir", "quadrupole_coupling_size_MHz": 243, "highest_NQR_line_MHz": 122}}}, "ground_state": {"method": "r²SCAN", "program": "dft", "energy_above_hull_meV_per_atom": 57, "magnetic_order": "none"}, "notes_on_the_results": {"notes": ["By Löwdin's projections in the DFT code, Ir's d orbitals hold 7.94 electrons, and dxy + dx²−y² − (dxz + dyz)/2 − dz² is +0.04, with z along the axis of Vzz. These counts move charge from anions to cations, so they compare only between sites with like neighbours, and to about 0.03 electron. A positive imbalance makes Vzz more positive, but uneven p orbitals, which aren't counted, often outweigh it.", "The gradient at Ir is less sure than the known error says.", "At Hf, a coarser mesh of k-points may change the gradient by up to a quarter, or by 0.04 × 10²¹ V/m² where it is small.", "Where the asymmetry is near 1, Vzz's sign and axis say little.", "The remaining notes are on the crystal's structure and ground state.", "The crystal lies 57 meV per atom above another structure of this formula, one from OQMD in space group Pnma."]}, "run_times": {"this_property": ["r²SCAN single point with electric field gradients (6 atoms, 15×15×15 k-mesh): 83 s on 4 vCPUs (Intel Xeon).", "r²SCAN single point with electric field gradients on a coarser k-mesh as a check (6 atoms, 12×12×12 k-mesh): 30 s on 4 vCPUs (Intel Xeon).", "r²SCAN single point (6 atoms, 9×9×9 k-mesh): 14 s on 4 vCPUs (Intel Xeon).", "Together these used 8.5 vCPU-minutes."]}}